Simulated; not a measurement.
{"formula": "VRhGe", "space_group": "P4/nmm", "property": "magnetocrystalline anisotropy and orbital moments", "method": {"name": "r²SCAN with spin–orbit coupling, in the projected form, by second variation, summed by tetrahedra", "program": "dft", "known_error": "On 20 ferromagnetic metals in our tests, given their measured structures and orders, it had the measured easy direction for 16 and the anisotropy constant within a factor of two for 10, but another order can reverse its sign. r²SCAN has no unique form for spins that can tilt. On 60 random magnets with small cells, in the DFT code but with smearing, older PAW data and coarser k-meshes, the spin–orbit part in its multicollinear form, which we trust less, differed from the projected form's by a median of 21%, and had the other sign for 6. In the projected form, second variation came within 10% of self-consistent runs for 56 of the 58 of those that had both."}, "notes": ["In the calculated order, spins are opposed in all of the V–V pairs at 2.53 Å and in none at 3.58 Å. The real crystal's pattern can be another.", "The anisotropy is for 0 K, and includes the dipolar energy. We haven't tested the orbital moments against measurements."], "caution": "The crystal's structure or ground state is in some doubt; see the notes after the results.", "values": {"anisotropy_constant_MJ_per_m3": -0.36, "anisotropy_energy_meV_per_magnetic_atom": -0.097, "easy_plane_at_right_angles_to": "c", "direction_is_clear_of_the_k_point_error": true, "orbital_moments_μB": {"spins along c": {"V": -0.008}, "spins along a": {"V": 0.001}}}, "structure": {"origin_choice": 2, "cell": {"a": 3.585, "c": 6.613}, "sites": [["V", "2a", 0.75, 0.25, 0], ["Rh", "2c", 0.25, 0.25, 0.3441], ["Ge", "2c", 0.25, 0.25, 0.7105]], "relaxed_in": "r²SCAN", "starting_structure": "a calculated one from the Alexandria database"}, "ground_state": {"method": "r²SCAN", "program": "dft", "energy_above_hull_meV_per_atom": 36, "magnetic_order": "antiferromagnetic"}, "notes_on_the_results": {"notes": ["Spin–orbit coupling is added to the collinear state by second variation. In r²SCAN the spin moments within atomic spheres are V ±1.19 μB.", "The spins lie in the plane at right angles to c. Along c they cost 0.097 meV per magnetic atom more, so K = −0.364 MJ/m³, to within about 0.071 from the k-points and how they are summed.", "In meV per magnetic atom, the energy along a less that along c is made of −0.095 from spin–orbit coupling in second variation with smearing, −0.013 from removing the smearing and +0.011 from the dipolar fields between the atoms (without a sample's shape). Half the change in each element's spin–orbit energy is V +0.067, Rh −0.144, Ge −0.015. That splits what two elements cause together equally between them, and would add up to the first part if second order were exact.", "Orbital moments are means over a site's atoms, projected on orthogonalised (Löwdin) atomic orbitals, in second variation, and positive where parallel to the atom's spin.", "The dipolar part is summed over the spin density of the run without spin–orbit coupling. It leaves out each atom's field on itself, taking an atom to be all the points that lie nearest to it. With touching spheres as the atoms, it would be +0.012 meV per magnetic atom, in place of +0.011.", "In its projected form, r²SCAN sees the spin density only along the direction that is being tested, so a tilt of the spins away from that direction has no exchange field.", "The finest k-mesh has 3,456 points. The directions' energies are summed on it by tetrahedra, which have no smearing but converge more slowly with the k-mesh. The density, the spin and orbital moments and the elements' shares have a Gaussian smearing of 0.1 eV. The PAW data and the cutoff, of 495 eV, are the defaults of the DFT code.", "The remaining notes are on the crystal's structure and ground state.", "The crystal lies 36 meV per atom above another structure of this formula, one built by analogy with a form of TaRhGe, in space group Pnma.", "Only some starts reach its moments, and DFT often gives such a metal moments that the real one lacks, so this one's may not be real."]}, "run_times": {"this_property": ["r²SCAN single point (6 atoms, 432 k-points, spin-polarised): 19 s on 4 vCPUs (Intel Xeon).", "NumPy and SciPy, dipolar sum over the spin density: 4 s on 4 vCPUs (Intel Xeon).", "r²SCAN single point with force-theorem magnetic anisotropy, continued from the converged state (6 atoms, 432 k-points, 3,456-point k-mesh for the non-self-consistent bands, spin-polarised): 2.3 min on 4 vCPUs (Intel Xeon).", "Together these used 11 vCPU-minutes."]}}